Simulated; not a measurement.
{"material": "amorphous Co₈₀Hf₂₀", "nominal_atomic_percent": {"Co": 80.0, "Hf": 20.0}, "how_its_cells_were_made": "The learned potential PET-OMat-S 1.0 cooled 4 melts of about 100 atoms (starting temperature 1800 to 2100 K) at 14 to 16 K/ps, with its pressure corrected to DFT's, to 45% of their starting temperature, and then to 300 K in a few ps. VASP, in r²SCAN at one k-point, with collinear spin from a ferromagnetic start, then relaxed each glass's atoms and volume at 0 K. So fast a quench leaves more disorder than a real glass has, and the composition may really crystallise or unmix.", "cell": "Number 4 of 4. One cell's values scatter about the glass's.", "atoms_in_the_cell": {"Co": 80, "Hf": 20}, "structure": {"method": "A learned potential's quench, relaxed in r²SCAN by VASP.", "cubic_cell_side_angstrom": 10.861, "positions_angstrom": {"Co": [[10.04, 1.56, 4.61], [10.57, 10.07, 3.79], [3.29, 1.83, 5.32], [6.41, 4.07, 1.88], [9.86, 0.15, 8.51], [7.53, 3.09, 7.25], [0.36, 7.57, 3.4], [7.34, 0.85, 8.65], [1.29, 9.11, 5.42], [2.8, 10.54, 6.93], [3.47, 2.1, 7.6], [0.95, 5.25, 4.22], [8.76, 0.17, 2.51], [1.38, 9.93, 10.86], [6.28, 7.71, 8.68], [3.8, 4.33, 8.4], [5.29, 10.11, 8.97], [3.86, 4.05, 1.94], [0.91, 7.52, 0.98], [3.52, 5.85, 6.57], [5.42, 9.04, 4.78], [10.5, 6.29, 8.16], [8.58, 9.71, 7.24], [1.64, 3.69, 2.33], [1.1, 9.98, 8.44], [0.17, 3.94, 8.57], [8.61, 2.65, 1.95], [2.13, 7.88, 7.29], [7.4, 5.11, 5.67], [9.76, 8.37, 5.22], [2.53, 6.32, 2.45], [6.31, 0.18, 0.24], [1.8, 5.57, 8.25], [5.49, 0.8, 4.2], [2.49, 2.15, 0.47], [2.11, 3.06, 9.27], [5.58, 6.86, 6.29], [5.07, 2.9, 3.57], [7.1, 7.0, 1.96], [8.13, 9.13, 0.87], [4.59, 6.14, 1.18], [0.55, 1.16, 9.97], [3.6, 10.74, 0.44], [4.6, 8.06, 2.72], [0.17, 5.47, 1.92], [9.48, 7.22, 1.36], [8.04, 6.96, 10.17], [3.21, 9.25, 9.33], [6.54, 9.11, 6.87], [10.22, 3.57, 3.22], [9.31, 2.45, 8.71], [3.52, 10.27, 4.69], [10.49, 5.96, 10.43], [3.14, 4.36, 4.24], [1.47, 7.61, 9.53], [4.27, 8.7, 7.01], [6.66, 9.54, 2.66], [5.59, 2.75, 8.3], [7.6, 9.5, 9.38], [4.8, 1.99, 1.27], [0.45, 6.66, 5.91], [2.05, 3.93, 6.5], [1.24, 2.85, 4.51], [8.78, 4.77, 9.2], [4.64, 10.53, 2.39], [8.8, 1.32, 6.62], [3.07, 1.59, 2.93], [3.11, 7.96, 0.56], [10.67, 8.48, 7.37], [1.45, 0.51, 4.64], [4.75, 1.43, 9.85], [7.24, 7.67, 4.59], [8.48, 5.04, 1.03], [4.65, 3.98, 10.51], [2.69, 0.67, 9.21], [10.46, 9.48, 1.56], [10.47, 10.54, 6.13], [6.76, 1.31, 2.25], [6.38, 5.61, 10.81], [8.81, 8.58, 3.09]], "Hf": [[9.03, 5.91, 3.74], [2.14, 9.44, 2.59], [8.98, 0.58, 0.04], [10.37, 3.42, 0.19], [7.6, 2.84, 4.45], [2.17, 5.13, 0.07], [5.58, 5.76, 3.75], [8.37, 7.06, 6.97], [0.86, 1.68, 7.16], [4.99, 3.74, 6.0], [7.1, 2.91, 10.49], [10.02, 8.62, 9.87], [3.06, 7.41, 4.72], [7.88, 10.44, 4.82], [4.02, 6.83, 9.13], [6.4, 5.18, 8.28], [5.48, 0.59, 6.68], [9.93, 4.17, 6.25], [5.65, 8.53, 0.31], [0.44, 1.23, 2.12]]}}, "density": {"method": "The volume that VASP's r²SCAN gave after the learned potential's quench.", "known_error": "Against 31 measured amorphous metals it was 3% high on average, and its root-mean-square error in a change was 9%.", "g_per_cm3": 10.7}}